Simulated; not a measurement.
{"formula": "Ba2In2Bi2P", "space_group": "C2/m", "property": "orbital make-up of the electronic states", "method": {"name": "r²SCAN+rVV10, with Löwdin's projections of the states", "program": "our DFT code", "known_error": "In our tests on 61 crystals, our DFT code and VASP agreed within 0.05 eV on a centre and 1 point on a share nine times in ten, but another choice of orbitals often changes a share by 10 to 60% of itself, and typically moves a centre by 0.1 eV, or by 0.3 for an early metal's d and 0.7 for a metal's p."}, "notes": ["Our DFT code projects the states on free atoms' orbitals, made orthogonal by Löwdin's method, and our own script averages over energy, so counts and shares are approximate.", "A shell's centre is the mean energy of the middle 80% of its filled states, over all its element's atoms, and its marks are the means around their 10% and 90% points. Its count includes its share of the bonds, so a formally empty shell has one too.", "Energies are from the Fermi level, and states are counted down to −17 eV. A shell may have gaps between its marks, so its centre is a mean and needn't be a level. Weight in a distant band can pull a mark far out, and the centre too.", "Densities of states are of both spins, and are converged to about 5%, except beside narrow peaks and in dips. Those at the Fermi level are averaged over about 0.1 eV, so beside a steep edge they take in its tail.", "The rest of the states lies in shells that aren't named, such as most elements' outer s, or in no orbital, as between the atoms. Most metals' empty p shells aren't projected on, so their neighbours' counts and shares take in part of that weight.", "The empty d shell of Ba is projected on for the shares, and not for the counts.", "The d shell of Ba is wide enough to take in part of the neighbours' states, so its weight at the Fermi level can be too high.", "These states are calculated without spin–orbit coupling, which would split Ba 5p, Bi 6p and In 5p."], "structure": {"cell": {"a": 13.07, "b": 4.347, "c": 8.596, "beta": 110.59}, "sites": [["Ba", "4i", 0.4966, 0, 0.7342], ["In", "4i", 0.2117, 0, 0.0999], ["Bi", "4i", 0.2108, 0, 0.6163], ["P", "2a", 0, 0, 0]], "relaxed_in": "r²SCAN+rVV10", "starting_structure": "a calculated one from the Alexandria database"}, "values": {"filled_shells": {"Ba 5p": {"electrons_per_atom": 6.0, "centre_eV": -13.91, "lower_mark_eV": -14.2, "upper_mark_eV": -13.2}, "In 5s": {"electrons_per_atom": 1.3, "centre_eV": -5.26, "lower_mark_eV": -8.9, "upper_mark_eV": -1.5}, "In 5p": {"electrons_per_atom": 2.0, "centre_eV": null, "lower_mark_eV": null, "upper_mark_eV": -0.8}, "Bi 6s": {"electrons_per_atom": 1.8, "centre_eV": -10.71, "lower_mark_eV": -11.8, "upper_mark_eV": -7.4}, "Bi 6p": {"electrons_per_atom": 3.7, "centre_eV": -2.16, "lower_mark_eV": -5.0, "upper_mark_eV": -0.8}, "P 3p": {"electrons_per_atom": 4.4, "centre_eV": -2.33, "lower_mark_eV": -5.6, "upper_mark_eV": -1.4}}, "states_at_the_fermi_level_per_eV_per_atom": 0.26, "mean_states_per_eV_per_atom_in_ranges_from_the_fermi_level": {"−1.5 to 0 eV": 0.43, "−0.3 to 0 eV": 0.28, "0 to 0.3 eV": 0.26, "0 to 1.5 eV": 0.44}, "shares_at_the_fermi_level_percent": {"Bi 6p": 41, "In 5p": 24, "Ba 5d": 14, "In 5s": 8, "P 3p": 5, "Bi 6s": 4, "the rest": 4}, "states_at_the_fermi_level_per_eV_per_atom_of_its_element": {"Ba 5d": 0.13, "In 5s": 0.071, "In 5p": 0.22, "Bi 6s": 0.035, "Bi 6p": 0.38, "P 3p": 0.099}}, "ground_state": {"method": "r²SCAN+rVV10", "program": "our DFT code", "energy_above_hull_meV_per_atom": 65, "magnetic_order": "none"}, "notes_on_the_results": {"notes": ["Part of In 5p lies far down, among the s bands, which pull its lower mark down to −10.9 eV, and can pull its centre too, which comes out at −3.62 eV, so neither is given as a value.", "Within 1.5 eV of the Fermi level the density of states, per eV and atom and averaged over about 0.1 eV, is highest (0.95) at the lower end of that range. Within 1.5 eV of the Fermi level it is lowest (0.23) at −0.75 eV."]}, "run_times": {"this_property": ["Our DFT code, r²SCAN+rVV10 single point with density of states, 2 runs (7 atoms, 405 k-points, 2,048-point k-mesh for the density of states): 86 s to 2.1 min each on 16 vCPUs (Intel Xeon).", "Of these, the runs added for the analysis of the shells (methods run: r²SCAN+rVV10) used 23 vCPU-minutes.", "Of these, the runs added for the analysis of the Fermi level (methods run: r²SCAN+rVV10) used 34 vCPU-minutes.", "A calculation may also rest on runs that weren't added for it."]}}